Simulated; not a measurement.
{"formula": "La8Bi5Sb", "space_group": "I-4", "property": "a calculation that gave no result", "of": {"calculation": "small strains"}, "method": {"name": "small strains, for the crystal as relaxed in r²SCAN+rVV10", "program": "The DFT code for the ground state"}, "caution": "The crystal's structure or ground state is in some doubt; see the notes after the results.", "structure": {"cell": {"a": 9.824, "c": 9.844}, "sites": [["La", "8g", 0.0696, 0.3217, 0.9476], ["La", "8g", 0.0712, 0.1838, 0.3031], ["Bi", "2a", 0, 0, 0], ["Bi", "8g", 0.1231, 0.2487, 0.6259], ["Sb", "2c", 0, 0.5, 0.25]], "relaxed_in": "r²SCAN+rVV10", "starting_structure": "a calculated one from the Alexandria database"}, "ground_state": {"method": "r²SCAN+rVV10", "program": "dft", "energy_above_hull_meV_per_atom": 17, "magnetic_order": "ferromagnetic"}, "notes_on_the_results": {"notes": ["A strained cell's electrons did not reach self-consistency.", "The remaining notes are on the crystal's structure and ground state.", "DFT often gives a metal weak moments that the real one lacks, so this one's may not be real."]}, "run_times": {"this_calculation": ["r²SCAN+rVV10 relaxation in a fixed cell for the elastic constants, 3 runs (14 atoms, 8×8×8 k-mesh, spin-polarised): from 3.2 min (3 steps) to 8.8 min (4 steps) on 16 vCPUs (AMD EPYC), summing to 18 min.", "r²SCAN+rVV10 relaxation in a fixed cell for the elastic constants, with its SCF unconverged, 7 runs (14 atoms, 8×8×8 k-mesh, spin-polarised): 23 to 96 min each on 16 vCPUs (AMD EPYC), summing to 5.7 h.", "r²SCAN+rVV10 relaxation in a fixed cell for the elastic constants, 6 runs (14 atoms, 8×8×8 k-mesh, spin-polarised): from 18 min (4 steps) to 3.1 h (5 steps) on 16 vCPUs (AMD EPYC), summing to 6.7 h.", "Together these used 203 vCPU-hours."]}}